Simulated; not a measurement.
{"formula": "AgB3O5", "space_group": "Pna2_1", "property": "surface energy and band edges", "of": {"face": "(2 1 1)", "terminations": ["Ag, with BO3 at 0.17 Å beneath it as cut", "B, with 2 O at 0.11 Å beneath it as cut"]}, "method": {"name": "r²SCAN on a slab", "program": "dft"}, "notes": ["The slab's two sides differ, so its energy and stress are their means, and any pair of numbers is in the order of the terminations.", "The slab is bare and stoichiometric. A learned potential (PET-OMat) chose its cut.", "The remaining notes are on the crystal's structure and ground state.", "r²SCAN puts Cu's and Ag's filled d levels too high, so such a compound's gap is typically 0.8 to 1.5 eV too narrow, and can close."], "caution": "Some of these results are doubtful; see the notes after them.", "values": {"mean_surface_energy_J_per_m2": null, "ionisation_energy_eV": null, "electron_affinity_eV": null}, "structure": {"cell": {"a": 10.349, "b": 8.317, "c": 3.874}, "sites": [["Ag", "4a", 0.0776, 0.0877, 0], ["B", "4a", 0.028, 0.3981, 0.4226], ["B", "4a", 0.1636, 0.7447, 0.1554], ["B", "4a", 0.1861, 0.4584, 0.9647], ["O", "4a", 0.035, 0.7448, 0.0617], ["O", "4a", 0.0727, 0.5072, 0.7214], ["O", "4a", 0.1324, 0.3518, 0.2137], ["O", "4a", 0.2058, 0.8882, 0.2849], ["O", "4a", 0.2352, 0.6095, 0.1166]], "relaxed_in": "r²SCAN", "starting_structure": "a calculated one from the Materials Project", "slab": {"atoms": 216, "thickness_A": 17.4, "surface_cell": {"a": 9.17, "b": 12.93, "gamma": 75.3}}}, "ground_state": {"method": "r²SCAN", "program": "dft", "energy_above_hull_meV_per_atom": 7, "magnetic_order": "none"}, "notes_on_the_results": {"notes": ["As cut, the slab has an electric field inside, from a polar cut or from charge that passes between its sides, and it wasn't relaxed. Another termination of this face needn't have one. Such a field tilts a slab's levels, and makes its energy depend on its thickness. So its figures are unreliable, and none is given as a value.", "The cut breaks 7.0 B–O (1.38 to 1.56 Å) and 5.2 Ag–O (2.39 to 2.49 Å) bonds per nm², besides 1.7 Ag–O (2.83 to 2.90 Å) contacts, for the two new faces together.", "The remaining notes are on the crystal's structure and ground state.", "The crystal lies 7 meV per atom above another structure of this formula, one built by analogy with a form of LiB₃O₅, in space group Pna2_1 too but 11% larger in volume."], "on_the_method": {"known_error": "None applies, since it gives no value."}}, "run_times": {"this_property": ["The learned potential PET-OMat, first guess at the structure, which DFT may not use (36 atoms): 16 s on 4 vCPUs (AMD EPYC).", "The learned potential PET-OMat, screening and relaxations of candidate slabs, 8 runs: from 10 s (at most 128 atoms) to 17 min (at most 200 atoms, 6 faces) on 16 vCPUs, summing to 43 min.", "r²SCAN single point, 14 runs: from 12 s (36 atoms, 18 k-points, cell with vacuum) to 12 min (216 atoms, 30 k-points, cell with vacuum) on 16 vCPUs (AMD EPYC), summing to 43 min.", "r²SCAN single point, 6 runs (36 atoms): from 21 s (8 k-points, cell with vacuum) to 40 s (54 k-points) on 4 vCPUs (AMD EPYC), summing to 2.9 min.", "r²SCAN relaxation in a fixed cell, 4 runs (10 k-points, cell with vacuum): from 26 s (36 atoms, 10 steps) to 81 s (108 atoms, 12 steps) on 16 vCPUs (AMD EPYC), summing to 3.0 min.", "r²SCAN single point with band energies, 2 runs (cell with vacuum): 69 s (72 atoms, 18 k-points, bands at 35 k-points) and 1.7 min (108 atoms, 12 k-points, bands at 26 k-points) on 16 vCPUs (AMD EPYC).", "r²SCAN single point with band energies, 2 runs (36 atoms, bands at 1 k-point): 19 s (30 k-points) and 20 s (32 k-points) on 4 vCPUs (AMD EPYC).", "HSE06 single point with band energies (36 atoms, 32 k-points, bands at 1 k-point): 70 s on 16 vCPUs (AMD EPYC).", "HSE06 single point, 2 runs (8 k-points, cell with vacuum): 44 s (36 atoms) and 2.3 min (72 atoms) on 16 vCPUs (AMD EPYC).", "Together these used 26 vCPU-hours.", "These runs were for 5 cuts of its faces together."]}}